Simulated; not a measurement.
{"formula": "Cu", "space_group": "R-3m", "property": "relaxed structure and formation energy", "method": {"name": "r²SCAN", "program": "dft", "known_error": "On elements in our tests, it missed measured volumes by 1.5% on average. Its competing phases and elements may have used one too. Put on one zero, their energies agreed within 0.13 meV per atom in nine of ten, but about one magnetic run in fifty ended in another state."}, "notes": ["A learned potential took the relaxation's first steps, and DFT finished it. No distortion of lower symmetry was looked for, except any that an order of spins or orbitals brings, so the crystal may be unstable against one.", "The hull is built from a list of measured and predicted phases of these elements, in the same method. Most of those were relaxed by a learned potential and then loosely by DFT, which in a few left the potential's cell as it was.", "In our tests the cohesive energies of 22 transition metals missed by 0.4 eV per atom on average, and a compound carries its elements' errors in proportion.", "The states at the Fermi level are averaged over about 0.1 eV.", "A label such as Cu1 counts that element's sites, in the structure's order.", "The formation energy is relative to fcc Cu."], "values": {"formation_energy_eV_per_atom": 0.006, "energy_above_hull_meV_per_atom": 6, "cohesive_energy_eV_per_atom": 3.89, "band_gap_eV": 0.0, "states_at_fermi_level_per_eV_per_atom": 0.29, "unenhanced_sommerfeld_coefficient_mJ_per_K2_per_mol_of_atoms": 0.68, "density_g_per_cm3": 9.22, "volume_Å3_per_atom": 11.44, "magnetic_order": "none", "dimensions_of_bonding": 3, "is_polar": false, "nearest_neighbours_Å": {"Cu–Cu": 2.53}, "neighbours": {"Cu1": "12 Cu at 2.53 Å [cuboctahedron]", "Cu2": "12 Cu (9 at 2.53 and 3 at 2.54 Å) [anticuboctahedron]"}}, "measured": ["Measured on Cu (fcc, Fm-3m): Sommerfeld coefficient 0.695 mJ/(K²·mol of atoms).", "Measured on Cu (Fm-3m): Sommerfeld coefficient 0.7 mJ/(K²·mol of atoms) (approximate).", "Measured on Cu (Fm-3m): band gap 0 eV (a metal, no gap).", "Measured on Cu (phase not stated): band gap 0 eV (a metal, no gap).", "Measured on Cu (Fm-3m): cohesive energy 3.5 eV per atom (approximate value).", "Measured on Cu (Fm-3m): cohesive energy 81.2 kcal/mol (at 0 K).", "Measured on Cu (fcc, Fm-3m): density 8.933 g/cm³ (293 K, X-ray).", "Measured on Cu (cubic, Fm-3m): density 8.92 g/cm³ (293 K).", "Measured on Cu (fcc, Fm-3m): density 8.9 g/cm³.", "Measured on Cu (Fm-3m): volume 11.83 Å³/atom (diffraction).", "Measured on Cu (Fm-3m): volume 11.81 Å³/atom (diffraction).", "Measured on Cu (Fm-3m): volume 11.50 Å³/atom (diffraction)."], "structure": {"cell": {"a": 2.526, "c": 18.635}, "sites": [["Cu", "3a", 0, 0, 0], ["Cu", "6c", 0, 0, 0.2224]], "relaxed_in": "r²SCAN", "before_relaxation": {"source": "a calculated one from the Alexandria database", "space_group": "R-3m", "cell": {"a": 2.573, "c": 18.739}, "sites": [["Cu", "3a", 0, 0, 0], ["Cu", "6c", 0, 0, 0.2224]]}}, "notes_on_the_results": {"notes": ["Another structure of this formula, a measured one (COD 9013014) in space group Fm-3m, lies 6 meV per atom below the crystal. That structure has a formation energy of 0.000 eV per atom and 11.5 Å³ per atom, and is listed with 1 atom in its primitive cell. On its own mesh of k-points, that structure's gap is zero in r²SCAN.", "No lower state came from starting with parallel spins."]}, "run_times": {"relaxation_and_ground_state": ["The learned potential PET-MAD, first guess at the structure, which DFT may not use (3 atoms): 9 s on 4 vCPUs (AMD EPYC).", "r²SCAN single point, 3 runs (3 atoms): from 6 s (1,024 k-points, light settings) to 8 s (338 k-points, spin-polarised) on 4 vCPUs (AMD EPYC), summing to 21 s.", "r²SCAN relaxation (3 atoms, 1,250 k-points, 5 steps): 9 s on 4 vCPUs (AMD EPYC).", "r²SCAN relaxation (3 atoms, 8,000 k-points, 6 steps): 11 s on 16 vCPUs (AMD EPYC).", "r²SCAN single point with band energies (3 atoms, 1,600 k-points, bands at 595 k-points): 10 s on 4 vCPUs (AMD EPYC).", "Together these used 6.2 vCPU-minutes."]}}